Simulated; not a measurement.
{"formula": "Cs3Mg2CdCl9", "space_group": "P-3m1", "property": "effective masses", "method": {"name": "r²SCAN+rVV10 without spin–orbit coupling or phonons, as the bare bands' conductivity masses, averaged over each edge's carriers at 300 K", "program": "The DFT code and BoltzTraP2 26.3.1", "known_error": "In our tests against HSE06 with spin–orbit coupling, r²SCAN's mean masses were 8% off for the electrons of 12 semiconductors and 13% off for the holes of nine, which were mostly too light."}, "notes": ["A carrier's mass is the harmonic mean over directions.", "The distance to the next band is the least at one k-point, among the states within 0.1 eV of the edge.", "Spin–orbit coupling splits a degenerate valence top, and can make the holes' density-of-states mass lighter.", "The remaining notes are on the crystal's structure and ground state.", "The gap of a halide in r²SCAN+rVV10 is typically 25 to 35% too narrow, by our tests."], "structure": {"cell": {"a": 7.208, "c": 8.835}, "sites": [["Cs", "1a", 0, 0, 0], ["Cs", "2d", "1/3", "2/3", 0.335], ["Mg", "2d", "1/3", "2/3", 0.8395], ["Cd", "1b", 0, 0, 0.5], ["Cl", "3e", 0.5, 0, 0], ["Cl", "6i", 0.1706, 0.8294, 0.6725]], "relaxed_in": "r²SCAN+rVV10", "starting_structure": "a calculated one from the Alexandria database"}, "values": {"electron_mass_mₑ": 0.4, "electron_masses_by_direction_mₑ": {"in the ab plane": 0.38, "along c": 0.44}, "electron_density_of_states_mass_mₑ": 0.39, "effective_density_of_conduction_states_at_300_K_per_cm3": 6.2e+18, "conduction_bottom_at": "Γ", "distance_to_the_next_conduction_band_eV": 2.67, "hole_mass_mₑ": 2.1, "hole_masses_by_direction_mₑ": {"in the ab plane": 2.0, "along c": 2.1}, "hole_density_of_states_mass_mₑ": 7.6, "effective_density_of_valence_states_at_300_K_per_cm3": 5.2e+20, "valence_top_at": "A", "distance_to_the_next_valence_band_eV": 0.0}, "ground_state": {"method": "r²SCAN+rVV10", "program": "dft", "energy_above_hull_meV_per_atom": 9, "magnetic_order": "none"}, "notes_on_the_results": {"notes": ["Three bands meet at the valence top, to within 5 meV."]}, "run_times": {"this_property": ["r²SCAN+rVV10 single point with band energies, 6 runs (15 atoms, 36 k-points): from 6 s (bands at 24 k-points) to 26 s (bands at 320 k-points) on 16 vCPUs, summing to 94 s.", "BoltzTraP2, band interpolation and Boltzmann transport (15 atoms, 10 bands, 467 irreducible k-points): 11 s on 4 vCPUs (Intel Xeon).", "Together these used 26 vCPU-minutes."]}}